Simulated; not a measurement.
{"formula": "Cs2AcU3O12", "space_group": "R-3m", "property": "relaxed structure and formation energy", "method": {"name": "r²SCAN", "program": "dft", "known_error": "On compounds of Pa to Cm in our tests, with or without rVV10, it missed over 50 measured formation enthalpies by 0.07 to 0.08 eV per atom and 147 volumes by 2.2% on average."}, "notes": ["A learned potential took the relaxation's first steps, and DFT finished it. No distortion of lower symmetry was looked for, except any that an order of spins or orbitals brings, so the crystal may be unstable against one.", "The values with spin–orbit coupling rest on a further run, with no atom moved and the spins started along c. All the others leave it out. With Pa to Cm we haven't tested the coupling's effect on the formation energy against measurement, and it can differ much between functionals and between programs.", "The hull is built from a list of measured and predicted phases of these elements, in the same method. Most of those were relaxed by a learned potential and then loosely by DFT, which in a few left the potential's cell as it was.", "In our tests the cohesive energies of Th to Cm missed by up to 1 eV per atom.", "The states at the Fermi level are averaged over about 0.1 eV.", "A label such as O1 counts that element's sites, in the structure's order.", "The formation energy is relative to bcc Cs, fcc Ac, α-U and O₂ molecules.", "Our list of phases has no other structure of this formula, so none was compared.", "Actinium and uranium have no stable isotopes, so this crystal is radioactive.", "Without a U, r²SCAN can turn an insulating oxide or halide with moments into a metal.", "r²SCAN can give a metal moments that are too large, or that the real one lacks, and can choose the wrong order."], "caution": "Some of these results are doubtful; see the notes after them.", "structure": {"cell": {"a": 8.254, "c": 17.822}, "sites": [["Cs", "6c", 0, 0, 0.387], ["Ac", "3a", 0, 0, 0], ["U", "9d", 0.5, 0, 0.5], ["O", "18h", 0.1217, 0.8783, 0.1599], ["O", "18h", 0.1654, 0.8346, 0.9414]], "relaxed_in": "r²SCAN", "before_relaxation": {"source": "a calculated one from the Alexandria database", "space_group": "R-3m", "cell": {"a": 8.222, "c": 19.263}, "sites": [["Cs", "6c", 0, 0, 0.3795], ["Ac", "3a", 0, 0, 0], ["U", "9d", 0.5, 0, 0.5], ["O", "18h", 0.1239, 0.8761, 0.1713], ["O", "18h", 0.1537, 0.8463, 0.9352]]}}, "values": {"formation_energy_eV_per_atom": -3.066, "energy_above_hull_meV_per_atom": 66, "cohesive_energy_eV_per_atom": 6.14, "band_gap_eV": 0.0, "states_at_fermi_level_per_eV_per_atom": 0.52, "unenhanced_sommerfeld_coefficient_mJ_per_K2_per_mol_of_atoms": 1.23, "density_g_per_cm3": 6.63, "volume_Å3_per_atom": 19.47, "magnetic_order": "ferromagnetic", "kind_of_order_is_decided_in_this_method": false, "net_moment_μB_per_formula_unit": 1.0, "formation_energy_with_spin_orbit_eV_per_atom": -3.121, "band_gap_with_spin_orbit_eV": 0.0, "dimensions_of_bonding": 3, "is_polar": false, "nearest_neighbours_Å": {"U–O": 1.93, "Ac–O": 2.58, "Cs–O": 3.12}, "neighbours": {"Cs": "9 O (3 at 3.12, 3 at 3.57 and 3 at 3.70 Å) [6 more O at 4.13 Å]", "Ac": "6 O at 2.58 Å [6 more O at 3.34 Å]", "U": "6 O (2 at 1.93 and 4 at 2.14 Å) [UO₆ octahedron, uneven bonds, angles 86 to 94°]", "O1": "2 U at 2.14 Å (150° apart) and 2 Cs at 3.57 and 3.70 Å", "O2": "1 U at 1.93 Å, 1 Ac at 2.58 Å and 1 Cs at 3.12 Å"}, "shortest_distances_of_other_pairs_Å": {"Ac–U": 3.81}, "lowest_mixture_of_other_formulas": [{"formula": "Cs4U5O17", "space_group": "Pbcn", "share_of_atoms": 0.722, "formation_energy_eV_per_atom": -3.082}, {"formula": "Ac2UO6", "space_group": "Immm", "share_of_atoms": 0.25, "formation_energy_eV_per_atom": -3.62, "structure_is_by_analogy": true}, {"formula": "O2", "space_group": "C2/m", "share_of_atoms": 0.028, "formation_energy_eV_per_atom": -0.028, "structure_is_from": "the Materials Project"}], "energy_above_that_mixture_meV_per_atom": 66}, "notes_on_the_results": {"notes": ["Through its 6 O, Ac shares corners with 6 U. Through its 6 O, U shares corners with 2 Ac and 4 U (U–O–U 150°). That count leaves out Cs.", "The magnetic order is undecided, since the lowest states are too close to rank with confidence.", "Its Fermi level lies about 0.1 eV below a gap of about 2.1 eV, with 1 hole between them for every 18 atoms.", "Its states at the Fermi level have no value with spin–orbit coupling, since the ground state and the further runs with it and without it don't all have the same net moment, which may or may not be the coupling's doing.", "The moments vanish in a run with spin–orbit coupling, so the magnetic order that is given may exist only without it."]}, "run_times": {"relaxation_and_ground_state": ["The learned potential PET-OMat, first guess at the structure, which DFT may not use (18 atoms): 10 s on 4 vCPUs (Intel Xeon).", "r²SCAN single point, 7 runs (18 atoms): from 26 s (80 k-points, light settings) to 3.4 min (80 k-points, spin-polarised, light settings) on 4 vCPUs (Intel Xeon), summing to 10 min.", "r²SCAN single point, 5 runs: from 11 s (18 atoms, 98 k-points, spin-polarised, light settings) to 1.8 min (18 atoms, 7×7×7 k-mesh, spin-polarised) on 16 vCPUs, summing to 3.4 min.", "r²SCAN relaxation, 2 runs (18 atoms, 5×5×5 k-mesh, spin-polarised): 30 s (2 steps) and 5.4 min (12 steps) on 16 vCPUs.", "r²SCAN single point with band energies, 2 runs (18 atoms, 7×7×7 k-mesh, spin-polarised): 56 s (bands at 91 k-points) and 75 s (bands at 6 k-points) on 16 vCPUs.", "r²SCAN single point with density of states (18 atoms, 4×4×4 k-mesh, 8×8×8 k-mesh for the density of states, spin-polarised): 39 s on 16 vCPUs (Intel Xeon).", "r²SCAN+SOC single point with density of states (18 atoms, 4×4×4 k-mesh, 8×8×8 k-mesh for the density of states): 6.7 min on 16 vCPUs (Intel Xeon).", "Together these used 5.7 vCPU-hours."]}}